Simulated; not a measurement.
{"formula": "Ni3Pt", "space_group": "C2/m", "property": "band gap", "method": {"name": "HSE06, without phonons or spin–orbit coupling", "program": "dft", "known_error": "In our tests HSE06 closed several narrow gaps, of up to 0.3 eV, and an optical one of 0.75 eV. A zero can also be false where the real crystal has a lower symmetry."}, "notes": ["The remaining notes are on the crystal's structure and ground state.", "r²SCAN can give a metal moments that are too large, or that the real one lacks, and can choose the wrong order."], "structure": {"cell": {"a": 8.464, "b": 2.628, "c": 4.399, "beta": 100.93}, "sites": [["Ni", "2a", 0, 0, 0], ["Ni", "4i", 0.2524, 0, 0.7619], ["Pt", "2d", 0, 0.5, 0.5]], "relaxed_in": "r²SCAN", "starting_structure": "a calculated one from the Alexandria database"}, "values": {"band_gap_eV": 0.0}, "ground_state": {"method": "r²SCAN", "program": "dft", "energy_above_hull_meV_per_atom": 24, "band_gap_eV": 0.0, "band_gap_with_spin_orbit_eV": 0.0, "magnetic_order": "ferromagnetic"}, "notes_on_the_results": {"notes": ["Neither spin has a gap at the Fermi level in HSE06.", "The remaining notes are on the crystal's structure and ground state.", "The crystal lies 24 meV per atom above another structure of this formula, one from the Materials Project in space group Pm-3m."]}, "run_times": {"this_property": ["HSE06 single point with band energies (4 atoms, 324 k-points, bands at 14 k-points, spin-polarised): 4.8 min on 16 vCPUs (AMD EPYC).", "HSE06 single point (4 atoms, 324 k-points, spin-polarised): 1.8 min on 16 vCPUs (AMD EPYC).", "Together these used 1.8 vCPU-hours."]}}